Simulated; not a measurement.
{"formula": "Cu(NH3)2Br", "space_group": "C2/c", "property": "orbital make-up of the electronic states", "method": {"name": "r²SCAN+rVV10, with Löwdin's projections of the states", "program": "our DFT code", "known_error": "In our tests on 61 crystals, our DFT code and VASP agreed within 0.05 eV on a centre and 1 point on a share nine times in ten, but another choice of orbitals often changes a share by 10 to 60% of itself, and typically moves a centre by 0.1 eV, or by 0.3 for an early metal's d and 0.7 for a metal's p."}, "notes": ["Our DFT code projects the states on free atoms' orbitals, made orthogonal by Löwdin's method, and our own script averages over energy, so counts and shares are approximate.", "A shell's centre is the mean energy of the middle 80% of its filled states, over all its element's atoms, and its marks are the means around their 10% and 90% points. Its count includes its share of the bonds, so a formally empty shell has one too.", "What a shell has below the lowest energy that is counted, as in the 2s bands of N, O and F, is left out, so its count can be short.", "Energies are from the valence-band top, and states are counted down to −12 eV. A shell may have gaps between its marks, so its centre is a mean and needn't be a level. Weight in a distant band can pull a mark far out, and the centre too.", "The shares of the highest filled and the lowest empty state are means over any states that are degenerate with them. Those within 0.3 eV can differ, since a flatter band nearby can outweigh that state.", "These states are calculated without spin–orbit coupling, which would split Br 4p.", "The remaining notes are on the crystal's structure and ground state.", "r²SCAN+rVV10 puts Cu's and Ag's filled d levels too high, so such a compound's gap is typically 0.6 to 1.1 eV too narrow, and can close."], "caution": "Some of these results are doubtful; see the notes after them.", "structure": {"cell": {"a": 6.652, "b": 12.671, "c": 5.655, "beta": 114.31}, "sites": [["Cu", "4a", 0, 0, 0], ["N", "8f", 0.1731, 0.1236, 0.0924], ["H", "8f", 0.0856, 0.1915, 0.0773], ["H", "8f", 0.216, 0.3806, 0.7172], ["H", "8f", 0.2383, 0.3689, 1.0181], ["Br", "4e", 0, 0.3701, 0.25]], "relaxed_in": "r²SCAN+rVV10", "starting_structure": "a measured one from the Crystallography Open Database"}, "values": {"filled_shells": {"Cu 3d": {"electrons_per_atom": 9.7, "centre_eV": -1.68, "lower_mark_eV": -3.0, "upper_mark_eV": -1.1}, "N 2p": {"electrons_per_atom": 4.4, "centre_eV": -7.56, "lower_mark_eV": -9.0, "upper_mark_eV": -4.5}, "H 1s": {"electrons_per_atom": 0.5, "centre_eV": -8.65, "lower_mark_eV": -9.0, "upper_mark_eV": -6.2}, "Br 4p": {"electrons_per_atom": 5.7, "centre_eV": -2.69, "lower_mark_eV": -3.1, "upper_mark_eV": -2.0}}, "shares_within_0.3_eV_of_the_valence_band_top_percent": {"Cu 3d": 72, "N 2p": 13, "Br 4p": 3, "the rest": 13}, "shares_within_0.3_eV_of_the_conduction_band_bottom_percent": {"H 1s": 33, "Cu 3d": 10, "N 2p": 2, "Br 4p": 1, "the rest": 53}, "shares_of_the_highest_filled_state_percent": {"Cu 3d": 71, "N 2p": 15, "Br 4p": 3, "the rest": 10}, "shares_of_the_lowest_empty_state_percent": {"H 1s": 33, "Cu 3d": 12, "N 2p": 1, "the rest": 53}}, "ground_state": {"method": "r²SCAN+rVV10", "program": "our DFT code", "energy_above_hull_meV_per_atom": 21, "magnetic_order": "none"}, "notes_on_the_results": {"notes": ["The rest of the states lies in shells that aren't named, such as most elements' outer s, or in no orbital, as between the atoms. At the conduction-band bottom it is so large that the named shells are a poor description. Most metals' empty p shells aren't projected on, so their neighbours' counts and shares take in part of that weight."]}, "run_times": {"this_property": ["Our DFT code, r²SCAN+rVV10 single point with density of states (20 atoms, 5×5×5 k-mesh, 1,100-point k-mesh for the density of states): 25 s on 16 vCPUs (AMD EPYC)."]}}